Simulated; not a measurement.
{"step": "(CH3)2NNH2* → CH3N(CH2)NH2* + H*", "covered_by": "(EtCp)*, 4 in the cell, or 2.3 a nm²", "abbreviations": {"EtCp": "ethylcyclopentadienyl, C7H9"}, "face": "Mo(110)", "about": "Part of a network of reactions for the thermal atomic layer deposition of Mo on itself. The slab was cut from the crystal at rev-vdW-DF2's lattice (a = 3.149 Å), and is 6.7 Å thick, with its lowest 50% of atoms held. In rev-vdW-DF2's tests of this slab with Cl, CO and an adatom, a finer k-mesh than the energies' moved an energy of adsorption by up to 0.03 eV (1.5%), a wider cell (where the site was the same) by 0.02 eV (0.8%), and more held layers by 0.02 eV (0.9%), where the percentages are of those energies' mean size. ", "method": "Plane-wave PAW DFT in our DFT code. rev-vdW-DF2 made the structures and vibrations, from starts that learned potentials proposed, and r²SCAN+rVV10, optB88-vdW and RPBE are single points on those structures. optB88-vdW is close kin to rev-vdW-DF2, so their agreement shows little. RPBE has no dispersion, so it binds large fragments too weakly, to the slab and to each other. A star marks what is adsorbed. Energies are electronic, with no zero-point energy unless they say so. PET-MAD ran with D3 dispersion. The slab is Mo100, with its lowest 50 atoms held, in a cell of 1.75 nm² by 25 Å, with a dipole correction. Its k-mesh is 2×2 shifted for structures and 3×3 for energies, which are extrapolated from a Gaussian smearing of 0.2 eV. Each energy had a search for lower electronic states. rev-vdW-DF2's also tested for a magnet, and the other methods have spin only where it found one. In a bond or a structure the slab's atoms are marked (s) and the layer's (l), and z is from the slab's highest atom under the layer alone. Atoms count as bonded within 1.22 times the sum of their covalent radii plus 0.1 Å, and hollows of different stacking aren't told apart. Wavenumbers are with the slab held still, so by the reduced mass the stretch of a bond to one of its atoms is too low, by up to about half where that atom is much the lighter. The layer is held still too, so the stretch of a heavy atom's bond to one of its light atoms can be several times too low. The layer's copies are spectators, and whatever the equation names is added to them. Every structure has that same count, which stay whole on the slab but are arranged anew, and its energy is taken against the layer alone, as its own search arranged it, which needn't be the lowest way. What is added can squeeze the spectators into the rest of a small cell, which can cost more than on a wide face at this coverage. Only a metal atom that is added, bare or in a complex, may bond to spectators, and not if one of its ligands is their like. Any other bond to one counts as another species, and so as another step. Whether such a layer would form, or last at a process's temperature, isn't tested here. Each reactant and product is at its lowest found, in a cell of its own with the whole layer.", "the_layer_alone_in_rev-vdW-DF2": {"copies_by_their_bonds": {"C to 1 Mo; C to 2 Mo (×4)": 3, "C to 1 Mo (×2); C to 2 Mo; C to 3 Mo (×2)": 1}}, "search": "The learned potential PET-MAD began 18 scans and 40 guesses with the bonds half made, tried tops in 64 further arrangements of the spectators, and refined the lowest. DFT tried 2 of its lowest paths, and a lower one may exist. Moves between sites, of the spectators too, are taken to be faster than the step.", "known_errors": ["Against 15 barriers of small molecules on Ru, Rh, Ir and NiAl, derived from measurements (three are those of functionals that match molecular beams, one of them RPBE), the mean absolute error was 0.41 eV (46% of the mean size) in rev-vdW-DF2, 0.50 (55%) in r²SCAN+rVV10, 0.35 (39%) in optB88-vdW and 0.16 (18%) in RPBE. On average rev-vdW-DF2 put the 7 from the gas 0.56 eV (77%) too low, the 5 splittings on the surface 0.29 eV (31%) too low and the 3 recombinations 0.28 eV (22%) too high. In rev-vdW-DF2, 29 differences between them of over 0.2 eV (0.87 on average) were 58% off, and 86% had the right sign. So rev-vdW-DF2 missed our pass mark (0.2 eV and 25%, with differences under 50% off and 85% right in sign). RPBE met it. Trends between faces are barely tested. No measured case had a halogen, a precursor or a large ligand, or was on Mo or a silicide.", "That check is of clean faces. Among spectators only two values were checked, water's binding among O on Ru and CO's barrier to burning among O on Rh (with 0.44 of a layer, against the measured 0.5), and the mean absolute error was 0.18 eV (20% of the mean size) in rev-vdW-DF2, 0.33 (37%) in r²SCAN+rVV10, 0.18 (21%) in optB88-vdW and 0.27 (30%) in RPBE. These are too few for a pass.", "A lower arrangement may exist. A fragment that is no step's reactant has seldom had such a start.", "Of 161 random states and tops on covered faces, a search twice as long from another seed found one lower by over 0.1 eV for 29 (18%), by 1.12 eV at most, and only a higher one for 25. It found one for 1 of the 2 that had none.", "In 14 random cases with no spin in the narrower cells, VASP's r²SCAN+rVV10 gave the saddles' heights over their two ends within 0.008 eV of this program's on average (1.0% of their mean size), and 0.04 eV at worst."], "outcome": "The top is a saddle that was converged on DFT's forces, with a negative curvature along its mode. DFT relaxations from its two sides gave the structures before and after it. Those could stop at 0.05 eV/Å, so either may be a shelf and no true minimum.", "top_above_the_reactants_eV": {"covered": {"rev-vdW-DF2": 0.75, "r²SCAN+rVV10": 0.65, "optB88-vdW": 0.95, "RPBE": 1.61, "range": "0.96 eV, 97% of their mean size (0.30 eV without RPBE)"}, "clean": {"rev-vdW-DF2": 0.5, "r²SCAN+rVV10": 0.52, "optB88-vdW": 0.58, "RPBE": 0.63}}, "top_above_the_free_molecule_eV": {"covered": {"rev-vdW-DF2": -0.12, "r²SCAN+rVV10": -0.36, "optB88-vdW": -0.06, "RPBE": 2.13, "range": "2.49 eV, 373% of their mean size (0.30 eV without RPBE)", "signs": "differ, but only by RPBE's"}, "clean": {"rev-vdW-DF2": -1.28, "r²SCAN+rVV10": -1.46, "optB88-vdW": -1.22, "RPBE": 0.02}}, "rise_of_the_top_from_the_clean_face_eV": {"rev-vdW-DF2": 1.16, "r²SCAN+rVV10": 1.1, "optB88-vdW": 1.16, "RPBE": 2.11, "range": "1.01 eV, 73% of their mean size (0.06 eV without RPBE)", "signs": "agree"}, "rates": {"about": "By transition-state theory, at kT/h over the highest in free energy of the top and the two sides, with no tunnelling, diffusion or count of equivalent paths. Where two fragments meet, a constant is per site, and is to be multiplied by both coverages. The adsorbate's atoms vibrate harmonically on a rigid slab, with imaginary modes and those under 50 cm⁻¹ raised to that, which understates the entropy of what is loosely bound. They leave out the layer's own vibrations and the entropy of its arrangements. The products apart have no energy here, so no rise to them is counted.", "°C": [200, 300, 400], "forward": {"rev-vdW-DF2_zero_point_change_to_the_top_eV": -0.14, "rev-vdW-DF2_prefactor_over_the_top_at_300_°C_per_s": "8.0e+11", "log10_rate_constant_per_s": {"rev-vdW-DF2": [5.4, 6.6, 7.4], "r²SCAN+rVV10": [6.5, 7.4, 8.1], "optB88-vdW": [3.3, 4.8, 5.9], "RPBE": [-3.8, -1.0, 0.9], "range": [10.3, 8.4, 7.2], "range_without_RPBE": [3.2, 2.6, 2.2]}}, "from_the_gas": {"about": "Of an ideal gas that is trapped at every collision, and then either leaves or takes this step, on 15 sites a nm². It assumes a free way to where the path begins, which may be a ready hole in the layer, so the real chance may be orders of magnitude lower.", "collisions_per_site_and_s_at_10_Pa": [10000.0, 9500.0, 8700.0], "log10_chance_per_collision_if_the_way_in_is_free": {"rev-vdW-DF2": [-3.8, -4.0, -4.2], "r²SCAN+rVV10": [-1.3, -2.0, -2.5], "optB88-vdW": [-4.5, -4.6, -4.7], "RPBE": [-27.8, -23.9, -21.1], "range": [26.5, 21.9, 18.6], "range_without_RPBE": [3.2, 2.6, 2.2]}}}, "in_rev-vdW-DF2": {"apart": {"(CH3)2NNH2*": "N to 1 Mo", "H*": "H to 3 Mo"}, "along_the_path": {"before": {"eV_against_the_top_on_the_structures_mesh": -0.62, "parting_C1–H3_Å": 1.1, "bonded": "N to 1 Mo (×2)"}, "top": {"eV_against_the_top_on_the_structures_mesh": 0.0, "parting_C1–H3_Å": 1.43, "bonded": "C to 1 Mo; H to 1 Mo; N to 1 Mo (×2)"}, "after": {"eV_against_the_top_on_the_structures_mesh": -0.79, "parting_C1–H3_Å": 2.26, "bonded": "C to 1 Mo; H to 3 Mo; N to 1 Mo (×2)"}}, "at_the_top": {"bonds_to_the_slab_Å": {"C1–Mo(s)": [2.43], "H3–Mo(s)": [1.84], "N5–Mo(s)": [2.44], "N10–Mo(s)": [2.24]}, "own_bonds_Å": {"C1–N5": 1.47, "N5–C6": 1.48, "N5–N10": 1.47}, "bader_charge_e": -0.3, "bader_charges_e": {"C1": 0.08, "N5": -0.69, "C6": 0.29, "N10": -0.73}, "work_function_eV": {"the_layer_alone": 3.34, "with_it": 3.07}, "wavenumbers_cm-1": "1025i 107 154 190 228 273 297 321 431 492 506 572 707 760 787 920 997 1051 1079 1108 1146 1190 1281 1380 1397 1426 1436 1520 1650 2840 2893 2977 3025 3046 3197 3357", "to_the_nearest_spectators_Å": ["H7–H(l) 1.74", "H12–H(l) 1.99", "H3–C(l) 2.28"], "structure_Å": "C1 0.00 0.00 2.23; H2 -0.55 0.40 3.10; H3 -0.62 0.94 1.34; H4 0.00 -1.09 2.33; N5 1.39 0.48 2.21; C6 2.12 0.22 3.47; H7 2.12 -0.85 3.70; H8 1.64 0.76 4.30; H9 3.16 0.55 3.35; N10 1.35 1.93 2.02; H11 0.67 2.35 2.69; H12 2.29 2.28 2.27; Mo(s) -0.70 -0.20 -0.10; Mo(s) 2.05 -0.14 -0.05; Mo(s) 1.01 2.45 -0.13; H(l) 1.90 -2.11 2.51; H(l) 4.03 3.26 2.28; C(l) -2.06 2.51 2.17"}}, "notes": ["Some of the clean face's values are from a cell of another width.", "In RPBE the reactant lies above the free molecule at this structure, so barriers and rates from that state mean little there."], "doubts": ["The barrier to getting through the layer from the gas has no estimate here, and may be what limits this step."], "run_times": ["a search for a fragment's layers with the learned potential PET-MAD (244 atoms): 8,285 s on 16 vCPUs (AMD EPYC).", "anneals by molecular dynamics, and relaxations with a learned potential, and not DFT (164 atoms): 132 s on one shared H100.", "relaxations with a learned potential, and not DFT (164 atoms): 2 s on one shared H100.", "rev-vdW-DF2 relaxation of a slab in our DFT code, 4 runs (164 atoms): 325 to 925 s each on 16 vCPUs (AMD EPYC).", "a run of our DFT code that needed more memory, 2 runs (164 to 176 atoms): 347 to 442 s each on 16 vCPUs (AMD EPYC, Intel Xeon).", "rev-vdW-DF2 single point on a slab in our DFT code, with a search for lower electronic states, 2 runs (164 to 176 atoms): 299 to 343 s each on 32 vCPUs (AMD EPYC).", "a search for a fragment's poses with the learned potential PET-MAD (112 atoms): 461 s on 16 vCPUs (AMD EPYC).", "a search for a step's saddles with the learned potential PET-MAD, 2 runs (112 to 176 atoms): 1,133 to 1,235 s each on 16 vCPUs (Intel Xeon).", "a search for a fragment's poses among spectators with the learned potential PET-MAD (176 atoms): 769 s on 16 vCPUs (AMD EPYC).", "rev-vdW-DF2 search for a saddle and its ends in our DFT code, with the learned potential PET-MAD choosing the steps (176 atoms): 3,626 s on 16 vCPUs (Intel Xeon).", "rev-vdW-DF2 single point on a slab in our DFT code, with a search for lower electronic states, 2 runs (164 atoms): 218 to 1,869 s each on 16 vCPUs (Intel Xeon).", "r²SCAN+rVV10 single point on a slab in our DFT code, with a search for lower electronic states, 2 runs (164 to 176 atoms): 400 to 633 s each on 16 vCPUs (AMD EPYC, Intel Xeon).", "optB88-vdW single point on a slab in our DFT code, with a search for lower electronic states, 2 runs (164 to 176 atoms): 138 to 146 s each on 16 vCPUs (AMD EPYC).", "RPBE single point on a slab in our DFT code, with a search for lower electronic states, 2 runs (164 to 176 atoms): 159 to 348 s each on 16 vCPUs (Intel Xeon).", "rev-vdW-DF2 force constants of an adsorbate by finite differences in our DFT code, 2 runs (176 atoms): 1,442 to 4,823 s each on 16 vCPUs (AMD EPYC, Intel Xeon)."]}